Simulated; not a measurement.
{"formula": "SrBiAlS4", "space_group": "P2_1/m", "property": "band gap", "method": {"name": "HSE06, without phonons or spin–orbit coupling, but for the values that name the coupling", "program": "dft", "known_error": "In our tests on 56 compounds of Tl, Pb or Bi, HSE06 without spin–orbit coupling missed the measured gap by 0.5 eV on average, and was usually too wide."}, "notes": ["HSE06's band edges were sought on its k-mesh, at points where the ground state's bands lie at or near their edges, and where its own levels pointed to a narrower gap. So a place that symmetry doesn't fix is usually taken from those bands, and is only rough.", "The change that spin–orbit coupling makes to the gap is from HSE06 made self-consistent with it.", "In our tests on 16 gaps under 4 eV, HSE06 with the coupling was 0.2 eV narrower than measured on average, and it can be 1 eV narrower in an ionic crystal.", "Coordinates of k are in the reciprocal axes of the conventional cell."], "structure": {"cell": {"a": 6.597, "b": 6.722, "c": 8.035, "beta": 107.67}, "sites": [["Sr", "2e", 0.2431, 0.25, 0.4406], ["Bi", "2e", 0.2717, 0.25, 0.9574], ["Al", "2e", 0.7336, 0.25, 0.8114], ["S", "2e", 0.9396, 0.25, 0.0887], ["S", "2e", 0.9374, 0.25, 0.6372], ["S", "4f", 0.495, 0.0043, 0.2421]], "relaxed_in": "r²SCAN+rVV10", "starting_structure": "a calculated one from the Alexandria database"}, "values": {"band_gap_eV": 2.61, "gap_type": "indirect", "valence_top_at": "Γ", "conduction_bottom_at": "near k = (0.42, 0.36, 0.03)", "least_direct_gap_eV": 2.7, "least_direct_gap_at": "near k = (0.03, 0.31, −0.5)", "band_gap_with_spin_orbit_eV": 2.2, "least_direct_gap_with_spin_orbit_eV": 2.27}, "ground_state": {"method": "r²SCAN+rVV10", "program": "dft", "energy_above_hull_meV_per_atom": 71, "band_gap_eV": 2.12, "band_gap_with_spin_orbit_eV": 1.71, "magnetic_order": "none"}, "run_times": {"this_property": ["HSE06 single point with band energies, 2 runs (14 atoms): 16 s (12 k-points, bands at 3 k-points) and 19 s (30 k-points, bands at 10 k-points) on 16 vCPUs (AMD EPYC).", "HSE06+SOC single point with band energies (14 atoms, 12 k-points, bands at 3 k-points): 75 s on 16 vCPUs (AMD EPYC).", "Together these used 29 vCPU-minutes."]}}